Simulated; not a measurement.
{"formula": "Sc2ZnSi2", "space_group": "P4/mbm", "property": "orbital make-up of the electronic states", "method": {"name": "r²SCAN, with Löwdin's projections of the states", "program": "our DFT code", "known_error": "In our tests on 61 crystals, our DFT code and VASP agreed within 0.05 eV on a centre and 1 point on a share nine times in ten, but another choice of orbitals often changes a share by 10 to 60% of itself, and typically moves a centre by 0.1 eV, or by 0.3 for an early metal's d and 0.7 for a metal's p."}, "notes": ["Our DFT code projects the states on free atoms' orbitals, made orthogonal by Löwdin's method, and our own script averages over energy, so counts and shares are approximate.", "A shell's centre is the mean energy of the middle 80% of its filled states, over all its element's atoms, and its marks are the means around their 10% and 90% points. Its count includes its share of the bonds, so a formally empty shell has one too.", "In our tests against measurement (in arXiv:1505.05245 and arXiv:2007.11150), r²SCAN put the d states of Zn and Cd 1.6 to 3.2 eV too high.", "Energies are from the Fermi level, and states are counted down to −17 eV. A shell may have gaps between its marks, so its centre is a mean and needn't be a level. Weight in a distant band can pull a mark far out, and the centre too.", "Densities of states are of both spins, and are converged to about 5%, except beside narrow peaks and in dips. Those at the Fermi level are averaged over about 0.1 eV, so beside a steep edge they take in its tail.", "The rest of the states lies in shells that aren't named, such as most elements' outer s, or in no orbital, as between the atoms. Most metals' empty p shells aren't projected on, so their neighbours' counts and shares take in part of that weight.", "The d shell of Sc is wide enough to take in part of the neighbours' states, so its weight in the filled states and at the Fermi level can be too high."], "values": {"filled_shells": {"Sc 3d": {"electrons_per_atom": 2.1, "centre_eV": -2.09, "lower_mark_eV": -6.4, "upper_mark_eV": -0.5}, "Zn 3d": {"electrons_per_atom": 9.9, "centre_eV": -7.68, "lower_mark_eV": -8.0, "upper_mark_eV": -7.3}, "Si 3p": {"electrons_per_atom": 3.3, "centre_eV": -3.44, "lower_mark_eV": -7.1, "upper_mark_eV": -1.3}}, "states_at_the_fermi_level_per_eV_per_atom": 0.25, "mean_states_per_eV_per_atom_in_ranges_from_the_fermi_level": {"−1.5 to 0 eV": 0.45, "−0.3 to 0 eV": 0.25, "0 to 0.3 eV": 0.32, "0 to 1.5 eV": 0.52}, "shares_at_the_fermi_level_percent": {"Sc 3d": 67, "Si 3p": 20, "Zn 3d": 1, "the rest": 13}, "states_at_the_fermi_level_per_eV_per_atom_of_its_element": {"Sc 3d": 0.41, "Zn 3d": 0.011, "Si 3p": 0.12}}, "structure": {"cell": {"a": 6.543, "c": 4.017}, "sites": [["Sc", "4g", 0.1749, 0.6749, 0], ["Zn", "2b", 0, 0, 0.5], ["Si", "4h", 0.3745, 0.8745, 0.5]], "relaxed_in": "r²SCAN", "starting_structure": "a calculated one from the Open Quantum Materials Database"}, "ground_state": {"method": "r²SCAN", "program": "our DFT code", "energy_above_hull_meV_per_atom": 5, "magnetic_order": "none"}, "notes_on_the_results": {"notes": ["Within 1.5 eV of the Fermi level the density of states, per eV and atom and averaged over about 0.1 eV, is highest (0.98) at +1.25 eV. Within 1.5 eV of the Fermi level it is lowest (0.24) at −0.05 eV."]}, "run_times": {"this_property": ["Our DFT code, r²SCAN single point with density of states (10 atoms, 324 k-points, 1,600-point k-mesh for the density of states): 15 s on 16 vCPUs (AMD EPYC)."]}}